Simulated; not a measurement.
{"formula": "Sr3ScZn4", "space_group": "P4/mmm", "property": "electric field gradients and quadrupole couplings", "method": {"name": "r²SCAN", "program": "dft", "known_error": "In our tests on 74 crystals, 83 quadrupole couplings of various elements lay typically 10% from the measured ones, and within 25% four times in five, though small ones can be far off."}, "notes": ["The gradients are for atoms at rest. Vzz is the tensor's principal value of largest size. A coupling is the size of eQVzz/h, for the isotope's tabulated quadrupole moment Q (Stone, IAEA, INDC(NDS)-0833, 2021). A site's number counts its element's sites in the structure's order."], "caution": "Some of these results are doubtful; see the notes after them.", "structure": {"cell": {"a": 3.701, "c": 15.139}, "sites": [["Sr", "1a", 0, 0, 0], ["Sr", "2g", 0, 0, 0.2665], ["Sc", "1b", 0, 0, 0.5], ["Zn", "2h", 0.5, 0.5, 0.1318], ["Zn", "2h", 0.5, 0.5, 0.4113]], "relaxed_in": "r²SCAN", "starting_structure": "a guess, made by putting other elements into a known structure and scaling its cell"}, "values": {"sites": {"Sr1": {"Vzz_1e21_V_per_m2": -1.76, "asymmetry": 0.0, "isotope": "87Sr", "quadrupole_coupling_size_MHz": 13.0, "highest_NQR_line_MHz": 2.16}, "Sr2": {"Vzz_1e21_V_per_m2": -2.73, "asymmetry": 0.0, "isotope": "87Sr", "quadrupole_coupling_size_MHz": 20.1, "highest_NQR_line_MHz": 3.35}, "Sc": {"Vzz_1e21_V_per_m2": 3.32, "asymmetry": 0.0, "Vzz_axis": "along c", "isotope": "45Sc", "quadrupole_coupling_size_MHz": 17.6, "highest_NQR_line_MHz": 3.78}, "Zn1": {"Vzz_1e21_V_per_m2": null}, "Zn2": {"Vzz_1e21_V_per_m2": -0.89, "asymmetry": 0.0, "isotope": "67Zn", "quadrupole_coupling_size_MHz": 2.63, "highest_NQR_line_MHz": 0.79}}}, "ground_state": {"method": "r²SCAN", "program": "dft", "energy_above_hull_meV_per_atom": 100, "magnetic_order": "none"}, "notes_on_the_results": {"notes": ["In 10²¹ V/m², Vzz comes out as −0.2 (asymmetry 0.00) at Zn1. That isn't given as a value, since it changes much with the k-points.", "At Sr1, Sr2 and Zn2, a coarser mesh of k-points may change the gradient by up to a quarter, or by 0.04 × 10²¹ V/m² where it is small."]}, "run_times": {"this_property": ["r²SCAN single point with electric field gradients (8 atoms, 1,936 k-points): 12 s on 16 vCPUs (AMD EPYC).", "r²SCAN single point with electric field gradients (8 atoms, 864 k-points): 22 s on 4 vCPUs (AMD EPYC).", "Together these used 4.7 vCPU-minutes."]}}